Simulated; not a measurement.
{"formula": "AgPS3", "space_group": "C2/m", "property": "core-level binding energy in X-ray photoemission", "of": {"line": "S 2p3/2"}, "method": {"name": "HSE06 without the valence electrons' spin–orbit coupling, with a core electron taken out of one atom in a supercell of 40 atoms, and the valence electrons relaxed (ΔSCF)", "program": "dft", "known_error": "In our tests without moments, this calculation in HSE06 missed 25 measured lines of B to Ti by 0.45 eV on average, mostly on the low side."}, "notes": ["The hole leaves the supercell charged. The DFT code adds 0.38 eV for its periodic images, with the electrons' permittivity of 5.0 to 6.5 that it gives in r²SCAN.", "Counted from the valence band's top, an energy tells as much of that top as of the atom's charge, and a spectrum that is counted from the Fermi level would lie higher.", "The sites of S are numbered as the structure lists them, and a value without a site is the mean over its atoms.", "The energies are the calculation's own, with no measured line to set their scale. In the supercell, the DFT code's search for a lower state of the electrons was off. Satellites, vibrations and surfaces are left out.", "The remaining notes are on the crystal's structure and ground state.", "r²SCAN puts Cu's and Ag's filled d levels too high, so such a compound's gap is typically 0.6 to 1.1 eV too narrow, and can close."], "caution": "The crystal's structure or ground state is in some doubt; see the notes after the results.", "structure": {"cell": {"a": 11.604, "b": 7.022, "c": 7.064, "beta": 129.31}, "sites": [["Ag", "4g", 0, 0.23, 0], ["P", "4i", 0.1523, 0, 0.5886], ["S", "4h", 0, 0.2215, 0.5], ["S", "4i", 0.2, 0, 0.3601], ["S", "4i", 0.3227, 0, 0.9469]], "relaxed_in": "r²SCAN", "starting_structure": "a measured one from the Crystallography Open Database"}, "values": {"binding_energy_from_the_valence_band_top_eV": 161.11, "binding_energy_from_the_valence_band_top_by_site_eV": {"S1": 161.69, "S2": 160.84, "S3": 160.79}, "counted_from": "the valence band's top"}, "ground_state": {"method": "r²SCAN", "program": "dft", "energy_above_hull_meV_per_atom": 6, "magnetic_order": "none"}, "notes_on_the_results": {"notes": ["The same calculation in plain r²SCAN gives a mean of 163.57 eV. Part of that difference is the core's own, and alike in all of the element's crystals.", "The remaining notes are on the crystal's structure and ground state.", "Its volume ends 5% larger than in the measured structure from which it began, which is beyond the usual error."]}, "run_times": {"this_property": ["HSE06 single point (10 atoms, 48 k-points): 16 s on 16 vCPUs (AMD EPYC).", "r²SCAN DFPT permittivity and Born charges with their ground state (10 atoms, 84 k-points, further k-points of its own for the field's response): 14 s on 16 vCPUs (AMD EPYC).", "pydefect, image-charge correction: 2 s on 4 vCPUs (Intel Xeon).", "HSE06 ΔSCF core-level binding energy from a ground state and a spin-polarised core-hole run, 3 runs (40 atoms, 12 k-points): 11 to 14 min each on 32 vCPUs (AMD EPYC), summing to 36 min.", "r²SCAN single point (10 atoms, 48 k-points): 8 s on 4 vCPUs (AMD EPYC).", "r²SCAN ΔSCF core-level binding energy from a ground state and a spin-polarised core-hole run, 3 runs (40 atoms, 12 k-points): 56 to 66 s each on 16 vCPUs (AMD EPYC), summing to 3.0 min.", "Together these used 20 vCPU-hours."]}}